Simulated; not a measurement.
{"molecule": "YCl2(OtBu)", "what": "The cross section and rate for the ionisation of (tert-butoxo)dichloroyttrium by electrons, with its polarisability, in the gas", "formula": "C4H9Cl2OY", "ligands": {"OtBu": "tert-butoxo"}, "about": "Each species is calculated as one molecule in vacuum, in its lowest form found. Molecules are chosen to fill series, and some have never been made.", "series": ["The ions of MCl2(OtBu), in the gas", "The ions of YCl2X, in the gas"], "method": {"structure": "The lowest form found of the neutral, a singlet, from starts that the learned potential OrbMol-v2 proposed. It was relaxed in ωB97X-D3(BJ), in PySCF.", "cross_section": "The binary-encounter-Bethe (BEB) model of Kim and Rudd (Phys. Rev. A 50, 3954), a formula with no fitted constant, on the binding and kinetic energies of Hartree–Fock orbitals from PySCF 2.15.1. Those are in def2-TZVP. The level with the largest share (82%) of the orbital that ωB97X-D3(BJ)'s ion lacks is moved to ωB97M-V's vertical ionisation energy, as is any that lies above that, and the others keep Hartree–Fock's energies, which are often too deep. The rates depend strongly on those levels, so they're rougher than the peak. It's the total over all the ions that a collision gives, but leaves out excitation followed by autoionisation. Orbitals of like energies are listed together. Atoms beyond Ne have that basis uncontracted, and SBKJC core potentials, after Huo and Kim (Chem. Phys. Lett. 319, 576). Ionisation from those cores is left out.", "on_G₀W₀'s_levels": "The same sum, on ωB97X-D3(BJ)'s orbitals in that basis, with their binding energies from PySCF's G₀W₀ (density-fitted, by analytic continuation), and with no level moved. Each estimates a band of the photoelectron spectrum, without spin–orbit coupling, though beyond about 20 eV a real band often breaks up into satellites. Levels that DFT puts deeper than 40 eV only keep DFT's energies, and are marked so. A level's make-up is Löwdin's, in the free atoms' orbitals.", "dipole_and_polarisability": "ωB97M-V without its VV10 term, in PySCF, with all electrons in x2c-TZVPPall and diffuse functions. The polarisability is the electronic part alone, from the dipole in small static fields."}, "checks_against_measurements": ["On 1 measured peak cross section of a transition metal's compound, BEB on Hartree–Fock's levels is off by 0.30 Å² (2.0%), but that is too few to judge. BEB on G₀W₀'s levels is off by 9.7%.", "The rates, and the cross sections away from the peak, aren't checked.", "On 23 measured first photoelectron bands of transition metals' compounds (mostly closed shells), G₀W₀ is off by a mean of 0.25 eV (2.6%) and at most 0.7 eV, which passes the limit of 5% that was set beforehand. Their deeper levels aren't checked.", "On 16 measured polarisabilities (of hydrides, halides, three metallocenes and OsO4), ωB97M-V is off by a mean of 0.31 Å³ (3.6%), which passes the limit of 6% that was set beforehand, as do its trends. It had no case like this one, so this counts as unchecked."], "vertical_ionisation_energy_eV": {"ωB97M-V": 10.13, "PBE0-D3(BJ)": 9.77, "r²SCAN-D4": 9.45, "B2GP-PLYP-D3(BJ)": 10.26, "CCSD(T)": 10.31}, "Hartree–Fock_orbitals_[binding_eV,kinetic_eV,electrons]": [[11.7, 42.9, 2, "moved to the ionisation energy"], [11.9, 44.7, 2], [12.0, 26.1, 4], [12.2, 22.0, 4], [12.7, 27.0, 2], [13.1, 23.9, 2], [13.8, 36.3, 4], [14.2, 28.4, 2], [14.4, 40.2, 2], [15.2, 29.3, 4], [17.0, 30.7, 4], [17.4, 35.1, 2], [20.6, 44.0, 2], [25.6, 34.8, 4], [28.1, 17.5, 4], [28.7, 40.3, 2], [34.5, 56.0, 2], [36.7, 35.6, 4], [38.2, 46.6, 2], [61.8, 24.3, 2], [305.8, 435.9, 8], [558.8, 794.4, 2]], "BEB_cross_section_Å²": {"12 eV": 0.215, "15 eV": 2.43, "20 eV": 7.41, "30 eV": 14.3, "50 eV": 20.3, "70 eV": 21.6, "100 eV": 21.2, "200 eV": 16.9, "500 eV": 9.91, "1000 eV": 6.01}, "its_peak": {"eV": 76, "Å²": 21.7}, "BEB_rate_coefficient_for_Maxwellian_electrons_m³_per_s": {"kT = 2 eV": {"value": 3.4e-16, "with_the_methods'_highest_and_lowest_ionisation_energies": [3.3e-16, 3.9e-16]}, "kT = 3 eV": {"value": 3.4e-15, "with_the_methods'_highest_and_lowest_ionisation_energies": [3.3e-15, 3.6e-15]}, "kT = 5 eV": {"value": 2.5e-14, "with_the_methods'_highest_and_lowest_ionisation_energies": [2.5e-14, 2.6e-14]}, "kT = 10 eV": {"value": 1.4e-13, "with_the_methods'_highest_and_lowest_ionisation_energies": [1.4e-13, 1.4e-13]}}, "on_G₀W₀'s_levels": {"G₀W₀_levels_[binding_eV,kinetic_eV,electrons,make-up]": [[10.6, 49.6, 4, "50% O 2p, 25% C 2p"], [11.3, 23.7, 6, "91% Cl 3p"], [11.5, 21.8, 2, "89% Cl 3p"], [11.9, 27.3, 2, "72% Cl 3p"], [12.2, 24.0, 2, "86% Cl 3p"], [12.8, 36.1, 4, "50% C 2p, 29% H 1s"], [13.5, 29.1, 2, "57% C 2p, 42% H 1s"], [13.5, 41.5, 2, "42% C 2p, 26% O 2p"], [14.3, 29.1, 4, "56% C 2p, 32% H 1s"], [15.7, 30.0, 4, "62% C 2p, 22% H 1s"], [16.1, 35.8, 2, "52% C 2p"], [18.5, 45.6, 2, "25% C 2p, 23% C 2s"], [22.7, 35.7, 4, "47% C 2s, 32% H 1s"], [23.5, 16.5, 2, "92% Cl 3s"], [23.7, 18.5, 2, "79% Cl 3s"], [24.8, 42.1, 2, "44% C 2s"], [29.7, 62.7, 2, "45% O 2s"], [33.4, 35.7, 4, "98% Y 4p"], [33.8, 39.3, 2, "81% Y 4p"], [54.7, 24.5, 2, "98% Y 4s", "DFT's"], [280.0, 435.5, 8, "99% C 1s", "DFT's"], [522.6, 793.8, 2, "100% O 1s", "DFT's"]], "BEB_cross_section_Å²": {"12 eV": 0.537, "15 eV": 3.56, "20 eV": 9.27, "30 eV": 17.0, "50 eV": 23.2, "70 eV": 24.5, "100 eV": 23.7, "200 eV": 18.7, "500 eV": 10.9, "1000 eV": 6.58}, "its_peak": {"eV": 72, "Å²": 24.5}, "BEB_rate_coefficient_for_Maxwellian_electrons_m³_per_s": {"kT = 2 eV": 4.9e-16, "kT = 3 eV": 4.6e-15, "kT = 5 eV": 3.2e-14, "kT = 10 eV": 1.7e-13}, "agreement": "Its first level, at 10.49 eV, is 4% above ωB97M-V's vertical ionisation energy. Its peak is 13% above that on Hartree–Fock's levels, and its rate at kT = 3 eV is 35% above theirs."}, "in_ωB97M-V": {"dipole_moment_D": 3.46, "mean_polarisability_Å³": 17.9}, "atoms_in_ωB97X-D3(BJ)_Å": "Y 0.000 0.000 0.000; Cl -0.607 2.333 -0.525; Cl 0.693 -0.761 2.242; C -1.481 -2.911 -2.547; C -0.101 -2.247 -2.545; C 0.127 -1.472 -3.845; C 0.999 -3.289 -2.331; O -0.056 -1.326 -1.465; H -2.269 -2.152 -2.672; H -1.569 -3.639 -3.369; H -1.650 -3.442 -1.596; H -0.649 -0.701 -3.971; H 1.110 -0.975 -3.826; H 0.097 -2.143 -4.718; H 1.003 -4.033 -3.144; H 1.987 -2.802 -2.304; H 0.846 -3.817 -1.377", "run_times": ["ωB97X-D3(BJ) relaxations of a neutral species, with its vibrations, and its single points in four functionals and with spin–orbit coupling, and its ions at that structure, its Hartree–Fock orbitals and its dipole in small fields, in PySCF (17 atoms): 1,223 s on 8 vCPUs (AMD EPYC).", "ωB97X-D3(BJ) single points of a neutral and its cation, with the neutral's Hartree–Fock orbitals and G0W0 levels, in PySCF (17 atoms): 232 s on 8 vCPUs (AMD EPYC)."]}